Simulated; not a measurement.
{"formula": "Sc2Ti2O7", "space_group": "C2/m", "property": "Seebeck coefficient against doping and temperature", "of": {"carriers": "electrons"}, "method": {"name": "Boltzmann equation at a constant relaxation time, on r²SCAN's bands with spin–orbit coupling", "program": "The DFT code and BoltzTraP2 26.3.1"}, "notes": ["BoltzTraP2 interpolated the bands from 313 k-points that symmetry leaves distinct, and misses further points near the edges by about 1 meV.", "Each mass is that of one parabolic band with as many electrons and the same conductivity or Seebeck coefficient.", "The values without an axis are for grains of all orientations side by side. In so low a symmetry the axes are the conductivity's principal ones, which are found anew at each doping and temperature.", "While one sign of carrier conducts, the coefficient depends on how the relaxation time changes with energy, and not on its length. The second set of values has scattering in proportion to the density of states, which in doped crystals missed measurements by more, nearly always falling short, and sometimes had the wrong sign.", "Doping only moves the Fermi level in the static crystal's bands, which is crude at 10²¹ per cm³. Phonon drag and polarons are left out, and whether the crystal can be so doped or so heated isn't calculated.", "The remaining notes are on the crystal's structure and ground state.", "In a wide-gap oxide of Ti, V, Nb, Ta, Mo or W, the gap in r²SCAN is typically 0 to 15% below the measured edge of absorption, by our tests."], "caution": "Some of these results are doubtful; see the notes after them.", "values": {"net_doping_per_cm3": [1e+18, 1e+19, 1e+20, 1e+21], "seebeck_coefficient_microvolt_per_K": {"300 K": [-738, -540, -343, -159], "600 K": [-815, -617, -419, -223], "900 K": [-850, -652, -454, -256]}, "seebeck_coefficient_with_scattering_by_density_of_states_microvolt_per_K": {"300 K": [-674, -476, -280, -103], "600 K": [-765, -567, -369, -176], "900 K": [-822, -624, -426, -232]}, "seebeck_coefficient_by_axis_microvolt_per_K": {"best conducting": {"300 K": [-756, -558, -361, -175], "600 K": [-826, -627, -429, -232], "900 K": [-855, -656, -458, -259]}, "second": {"300 K": [-709, -511, -314, -124], "600 K": [-780, -582, -384, -187], "900 K": [-823, -625, -427, -230]}, "third": {"300 K": [-725, -527, -331, -153], "600 K": [-822, -624, -426, -235], "900 K": [-864, -666, -468, -272]}}, "conductivity_over_relaxation_time_1e18_per_ohm_m_s": {"300 K": [0.0061, 0.061, 0.6, 5.4], "600 K": [0.0041, 0.041, 0.4, 3.8], "900 K": [0.003, 0.03, 0.29, 2.8]}, "conductivity_over_relaxation_time_by_axis_1e18_per_ohm_m_s": {"best conducting": {"300 K": [0.01, 0.1, 1.0, 9.8], "600 K": [0.0077, 0.077, 0.76, 7.3], "900 K": [0.0058, 0.058, 0.58, 5.5]}, "second": {"300 K": [0.0052, 0.052, 0.51, 4.0], "600 K": [0.0027, 0.027, 0.26, 2.3], "900 K": [0.0017, 0.017, 0.17, 1.5]}, "third": {"300 K": [0.0029, 0.029, 0.28, 2.3], "600 K": [0.0019, 0.019, 0.19, 1.7], "900 K": [0.0014, 0.014, 0.14, 1.4]}}, "fermi_level_above_the_conduction_band_bottom_eV": {"300 K": [-0.16, -0.1, -0.04, 0.03], "600 K": [-0.38, -0.27, -0.15, -0.02], "900 K": [-0.63, -0.45, -0.27, -0.09]}, "conductivity_mass_in_electron_masses": {"300 K": [4.6, 4.7, 4.7, 5.2], "600 K": [6.9, 6.9, 7.0, 7.5], "900 K": [9.5, 9.5, 9.6, 10]}, "seebeck_mass_in_electron_masses": {"300 K": [6.6, 6.6, 6.7, 6.7], "600 K": [6.0, 6.0, 6.0, 5.9], "900 K": [5.3, 5.3, 5.3, 5.1]}, "highest_power_factor_over_relaxation_time_1e10_W_per_m_K2_s": {"300 K": 14, "600 K": 19, "900 K": 18}, "doping_at_that_power_factor_per_cm3": {"300 K": 1e+21, "600 K": 1e+21, "900 K": 1e+21}, "seebeck_coefficient_at_that_power_factor_microvolt_per_K": {"300 K": -162, "600 K": -223, "900 K": -256}, "gap_of_these_bands_eV": 4.19}, "structure": {"cell": {"a": 6.364, "b": 8.892, "c": 5.171, "beta": 100.38}, "sites": [["Sc", "4g", 0, 0.3126, 0], ["Ti", "4i", 0.2542, 0, 0.395], ["O", "2c", 0, 0, 0.5], ["O", "4i", 0.4318, 0, 0.7315], ["O", "8j", 0.2288, 0.1724, 0.1996]], "relaxed_in": "r²SCAN", "starting_structure": "a calculated one from the Materials Project"}, "ground_state": {"method": "r²SCAN", "program": "dft", "energy_above_hull_meV_per_atom": 10, "magnetic_order": "none"}, "notes_on_the_results": {"notes": ["The bands have a gap of 4.19 eV, against a gap of 4.19 eV without spin–orbit coupling.", "Within 0.3 eV of their bottom, the conduction bands have minima at a point near k = (0.11, 0, −0.35) (2 valleys), at a point near k = (0.43, 0.01, −0.14) (2 valleys, 0.09 eV higher), at a point near k = (0.31, 0, −0.25) (2 valleys, 0.15 eV higher) and at the zone-boundary point k = (0, 1, 0.5) (one valley, 0.19 eV higher). Here k is in the reciprocal axes of the conventional cell. Valleys with a barrier of under 15 meV between them count as one.", "The highest power factor is sought among the dopings of 10¹⁷ to 10²¹ per cm³ that give the coefficient the carriers' own sign, and leave the Fermi level within 0.5 eV of the gap. At 600 and 900 K it is still rising at one of those limits."], "on_the_method": {"known_error": "In our only tests with gaps over 1 eV in r²SCAN, on three oxides and TiCoSb, whose gaps reach 2.2 eV, it fell short of all 14 measured coefficients, typically by a third."}}, "run_times": {"this_property": ["r²SCAN+SOC single point with band energies, 3 runs (11 atoms, 75 k-points): from 8 s (bands at 5 k-points) to 80 s (bands at 259 k-points) on 16 vCPUs, summing to 1.8 min.", "BoltzTraP2, band interpolation and Boltzmann transport (11 atoms, 13 bands, 313 irreducible k-points): 13 s on 4 vCPUs (AMD EPYC).", "BoltzTraP2, band interpolation and search for valleys (11 atoms, 13 bands, 313 irreducible k-points): 5 s on 4 vCPUs (AMD EPYC).", "Together these used 29 vCPU-minutes."]}}